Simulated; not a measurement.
{"material": "amorphous Si₇₆Ba₁₄Al₁₀ oxynitride with 16% N", "nominal_atomic_percent": {"Al": 3.74, "Ba": 5.23, "N": 10.02, "O": 52.61, "Si": 28.4}, "how_its_cells_were_made": "The learned potential PET-MAD-S 1.6 cooled 6 melts of about 101 atoms (starting temperature 3800 to 4500 K) at 83 to 99 K/ps, with its pressure corrected to DFT's, to 45% of their starting temperature, and then to 300 K in a few ps. VASP, in r²SCAN+rVV10 without spin, then relaxed each glass's atoms and volume at 0 K. Springs kept the hot anions from pairing. So fast a quench leaves more disorder than a real glass has, and the composition may really crystallise or unmix.", "cell": "Number 1 of 6. One cell's values scatter about the glass's.", "atoms_in_the_cell": {"Al": 4, "Ba": 5, "N": 10, "O": 52, "Si": 28}, "structure": {"method": "A learned potential's quench, last relaxed in r²SCAN+rVV10 by our DFT code.", "cubic_cell_side_angstrom": 11.265, "positions_angstrom": {"Al": [[1.55, 8.59, 10.67], [8.96, 11.02, 2.04], [5.21, 3.32, 0.81], [8.44, 7.13, 1.01]], "Ba": [[9.39, 5.75, 6.31], [2.02, 0.48, 1.31], [2.24, 6.61, 7.75], [1.48, 1.81, 8.72], [7.53, 9.44, 8.24]], "N": [[5.45, 3.58, 10.2], [0.12, 2.35, 3.96], [7.22, 6.68, 7.87], [4.28, 4.59, 1.76], [0.21, 10.78, 5.18], [4.74, 7.35, 6.65], [4.48, 1.33, 6.06], [10.1, 8.18, 5.19], [3.01, 2.67, 3.72], [7.25, 7.11, 10.69]], "O": [[5.85, 6.66, 2.66], [10.39, 0.85, 1.82], [1.66, 7.72, 0.9], [7.23, 5.89, 4.61], [9.2, 10.05, 0.63], [7.11, 3.46, 0.7], [2.98, 4.25, 9.07], [10.41, 2.73, 8.77], [10.22, 0.6, 10.25], [9.85, 9.2, 9.58], [7.28, 1.13, 6.19], [8.08, 7.85, 2.58], [4.61, 7.09, 0.43], [0.56, 6.17, 5.8], [10.01, 1.63, 6.02], [9.27, 3.15, 2.34], [4.06, 8.94, 4.52], [0.72, 10.82, 7.88], [5.49, 10.01, 6.36], [8.51, 5.48, 1.54], [0.74, 3.01, 1.76], [3.33, 6.91, 2.72], [8.94, 10.41, 6.13], [0.61, 7.51, 9.63], [5.18, 4.74, 7.62], [5.38, 8.97, 9.97], [7.4, 0.51, 1.91], [3.59, 10.96, 10.93], [9.96, 7.37, 0.24], [0.59, 10.03, 11.08], [5.94, 1.45, 3.89], [1.06, 7.77, 3.62], [5.09, 10.6, 2.62], [9.49, 6.64, 9.01], [7.99, 2.12, 9.98], [6.48, 3.42, 5.55], [1.69, 1.64, 5.85], [7.95, 4.66, 9.61], [4.46, 10.95, 8.5], [1.98, 4.78, 3.36], [5.02, 1.73, 1.47], [4.67, 4.8, 4.4], [8.77, 0.63, 8.16], [1.33, 8.58, 6.21], [2.87, 8.85, 9.53], [3.03, 0.13, 3.99], [4.92, 6.35, 9.3], [2.85, 10.57, 6.45], [6.87, 3.91, 3.06], [9.28, 10.42, 3.6], [2.7, 9.45, 2.42], [6.57, 8.34, 4.72]], "Si": [[5.59, 7.42, 10.47], [9.95, 9.82, 4.92], [8.02, 4.06, 1.94], [6.05, 1.84, 5.43], [1.23, 10.19, 6.52], [5.91, 0.75, 2.41], [3.58, 4.27, 3.31], [7.91, 6.26, 9.34], [8.79, 0.69, 6.55], [0.42, 7.63, 5.14], [9.41, 1.64, 9.3], [3.11, 1.46, 4.95], [2.09, 7.9, 2.41], [4.52, 6.3, 1.83], [6.29, 4.56, 4.41], [5.2, 8.54, 5.6], [3.8, 10.07, 3.43], [5.62, 6.35, 7.61], [7.02, 7.27, 3.61], [10.62, 2.29, 2.4], [1.42, 3.25, 3.29], [0.15, 1.22, 5.25], [4.53, 4.49, 9.11], [10.28, 10.31, 10.75], [10.32, 7.64, 9.98], [7.15, 3.45, 10.28], [4.02, 9.97, 9.78], [4.32, 11.03, 6.88]]}}, "density": {"method": "The volume that VASP's r²SCAN+rVV10 gave after the learned potential's quench.", "known_error": "It was 4% from the measured density (root mean square) in 45 oxide glasses and dense films.", "g_per_cm3": 2.97}, "thermal_conductivity": {"method": "Calculated by the harmonic theory of Allen and Feldman, in r²SCAN+rVV10 without spin, by our plane-wave PAW DFT code. That relaxed the cell's atoms again at its volume, to 0.003 eV/Å, and found its force constants by perturbation theory, at 500 eV and Γ. They were interpolated to 4×4×4 wavevectors, with the long-ranged forces of the Born charges. A mode's diffusivity sums its couplings to the others by the heat flux, and we gave that sum's delta function a Gaussian's standard deviation of 1.5 meV, which is four spacings of the lower half of the modes. The modes have Bose–Einstein statistics, and the structure is frozen at every temperature. Anharmonicity, the long free paths of sound waves, any electrons' heat and a film's interfaces are left out.", "known_error": "It usually reads low, and it failed its check on films. For about 55 bulk oxide glasses at room temperature, it gave a median 0.8 of the measured value, and 0.65 to 1.1 for eight in ten. About a quarter of those were measured as diffusivities, which we multiplied by our own heat capacities. For 19 oxide and nitride films the median was 0.8 too, but that range was 0.5 to 1.6, and it predicted the changes between one laboratory's films no better than assuming none. In–Zn and In–Ga–Zn oxides read 0.45 to 0.75, and no oxide of Hf or Zr could be checked. Other temperatures are nearly unchecked, and the cold values can be much lower still, as Si₃N₄'s was at 100 K.", "at_300_k_w_per_m_k": 0.761, "along_x_y_and_z_at_300_k_w_per_m_k": [0.839, 0.709, 0.734], "by_temperature_w_per_m_k": {"100 K": 0.367, "150 K": 0.516, "200 K": 0.623, "250 K": 0.701, "300 K": 0.761, "400 K": 0.842, "500 K": 0.893, "600 K": 0.926}}, "dielectric_response": {"method": "Perturbation theory in r²SCAN+rVV10 by our DFT code, on a shifted 2×2×2 mesh, with the ions' part from the harmonic modes at Γ. One soft mode can dominate that part in a cell.", "known_error": "These weren't themselves checked against measurements. In 356 oxide cells both constants were a median 2% above those of a method in VASP, whose static constant erred by about 25% against measured oxides. That one was 1.6 to 1.8 times too high for five of nine films with much La or Zr, and only 0.4 to 0.6 of the four highest measured constants, those of Nb₂O₅, SrTa₂O₆, LaLuO₃ and a bismuth borate.", "electronic_dielectric_constant": 2.6, "static_dielectric_constant": 6.28, "mean_born_charges_e": {"Al": 2.72, "Ba": 2.6, "N": -2.01, "O": -1.74, "Si": 3.1}}, "run_times": ["r²SCAN+rVV10 relaxation, perturbation theory with a field and Allen–Feldman sums in our DFT code (99 atoms): 454 s on 16 vCPUs (AMD EPYC)."]}